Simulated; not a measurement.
{"formula": "MgPd6Sb2", "space_group": "P-62m", "property": "orbital make-up of the electronic states", "method": {"name": "r²SCAN, with Löwdin's projections of the states", "program": "our DFT code", "known_error": "In our tests on 61 crystals, our DFT code and VASP agreed within 0.05 eV on a centre and 1 point on a share nine times in ten, but another choice of orbitals often changes a share by 10 to 60% of itself, and typically moves a centre by 0.1 eV, or by 0.3 for an early metal's d and 0.7 for a metal's p."}, "notes": ["Our DFT code projects the states on free atoms' orbitals, made orthogonal by Löwdin's method, and our own script averages over energy, so counts and shares are approximate.", "A shell's centre is the mean energy of the middle 80% of its filled states, over all its element's atoms, and its marks are the means around their 10% and 90% points. Its count includes its share of the bonds, so a formally empty shell has one too.", "Energies are from the Fermi level, and states are counted down to −12 eV, or −17 for Sb 5s and Sb 5p. A shell may have gaps between its marks, so its centre is a mean and needn't be a level. Weight in a distant band can pull a mark far out, and the centre too.", "Densities of states are of both spins, and are converged to about 5%, except beside narrow peaks and in dips. Those at the Fermi level are averaged over about 0.1 eV, so beside a steep edge they take in its tail.", "The rest of the states lies in shells that aren't named, such as most elements' outer s, or in no orbital, as between the atoms. Most metals' empty p shells aren't projected on, so their neighbours' counts and shares take in part of that weight.", "These states are calculated without spin–orbit coupling, which would split Sb 5p."], "structure": {"cell": {"a": 7.349, "c": 3.196}, "sites": [["Mg", "1a", 0, 0, 0], ["Pd", "3f", 0.3712, 0, 0], ["Pd", "3g", 0.7122, 0, 0.5], ["Sb", "2d", "1/3", "2/3", 0.5]], "relaxed_in": "r²SCAN", "starting_structure": "a calculated one from the Alexandria database"}, "values": {"filled_shells": {"Pd 4d": {"electrons_per_atom": 9.5, "centre_eV": -2.91, "lower_mark_eV": -4.8, "upper_mark_eV": -1.4}, "Sb 5s": {"electrons_per_atom": 1.6, "centre_eV": -10.14, "lower_mark_eV": -11.9, "upper_mark_eV": -2.6}, "Sb 5p": {"electrons_per_atom": 3.2, "centre_eV": -4.46, "lower_mark_eV": -6.5, "upper_mark_eV": -0.8}}, "states_at_the_fermi_level_per_eV_per_atom": 0.35, "mean_states_per_eV_per_atom_in_ranges_from_the_fermi_level": {"−1.5 to 0 eV": 0.61, "−0.3 to 0 eV": 0.33, "0 to 0.3 eV": 0.3, "0 to 1.5 eV": 0.28}, "shares_at_the_fermi_level_percent": {"Pd 4d": 42, "Sb 5p": 21, "Sb 5s": 6, "the rest": 30}, "states_at_the_fermi_level_per_eV_per_atom_of_its_element": {"Pd 4d": 0.22, "Sb 5s": 0.095, "Sb 5p": 0.33}}, "ground_state": {"method": "r²SCAN", "program": "our DFT code", "energy_above_hull_meV_per_atom": 62, "magnetic_order": "none"}, "notes_on_the_results": {"notes": ["Within 1.5 eV of the Fermi level the density of states, per eV and atom and averaged over about 0.1 eV, is highest (1.67) at the lower end of that range. Within 1.5 eV of the Fermi level it is lowest (0.19) at +0.45 eV."]}, "run_times": {"this_property": ["Our DFT code, r²SCAN single point with density of states (9 atoms, 396 k-points, 2,541-point k-mesh for the density of states): 16 s on 16 vCPUs (AMD EPYC)."]}}